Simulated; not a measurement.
{"formula": "LaAcFeN3", "space_group": "P2_1/m", "property": "magnetic ground state among collinear orders", "method": {"name": "r²SCAN", "program": "dft", "known_error": "On insulators without a U in our tests, it told rightly whether a magnet has a net moment or is an antiferromagnet in 124 of 135, missed measured ordered moments by 0.4 μB on average, and gave an order to 9 of 22 that really have none."}, "notes": ["The moments are spins alone, and a site's is that within a sphere whose radius is about 0.4 of its atom's shortest bond.", "A label such as N2 counts that element's sites, in the structure's order.", "The values with spin–orbit coupling rest on a further run, with no atom moved and the spins started along c. All the others leave it out."], "caution": "Some of these results are doubtful; see the notes after them.", "structure": {"cell": {"a": 7.594, "b": 3.615, "c": 7.915, "beta": 99}, "sites": [["La", "2e", 0.1819, 0.25, 0.1339], ["Fe", "2e", 0.5956, 0.25, 0.5784], ["Ac", "2e", 0.1884, 0.25, 0.675], ["N", "2e", 0.4983, 0.25, 0.3469], ["N", "2e", 0.8441, 0.25, 0.6153], ["N", "2e", 0.8634, 0.25, 0.0998]], "relaxed_in": "r²SCAN", "starting_structure": "a calculated one from the Alexandria database"}, "values": {"magnetic_order": "antiferromagnetic", "kind_of_order_is_decided_in_this_method": true, "net_moment_μB_per_formula_unit": 0.0, "site_moments_μB": {"Fe": [2.89, -2.89], "N2": [0.19, -0.19]}, "with_spin_orbit": {"sizes_of_spin_moments_μB": {"Fe": 2.89, "N": {"from": 0.01, "to": 0.19}}}, "without_it_on_the_same_k_points": {"sizes_of_spin_moments_μB": {"Fe": 2.89, "N": {"from": 0.01, "to": 0.19}}}, "list_of_orders": [{"order": "the ground state's order (spins opposed in all of the Fe–Fe pairs at 2.52 Å, all at 6.70 Å, none at 7.23 Å and all at 7.28 Å)", "energy_meV_per_magnetic_atom": -480}, {"order": "spins opposed in all of the Fe–Fe pairs at 2.52 Å, all at 6.70 Å, none at 7.23 Å and none at 7.28 Å", "energy_meV_per_magnetic_atom": -479}, {"order": "spins opposed in all of the Fe–Fe pairs at 2.52 Å, none at 6.70 Å, none at 7.23 Å and none at 7.28 Å", "energy_meV_per_magnetic_atom": -470}, {"order": "spins opposed in half of the Fe–Fe pairs at 2.52 Å, half at 6.70 Å, none at 7.23 Å and half at 7.28 Å", "energy_meV_per_magnetic_atom": -301}, {"order": "parallel spins", "energy_meV_per_magnetic_atom": 0}]}, "ground_state": {"method": "r²SCAN", "program": "dft", "energy_above_hull_meV_per_atom": 131}, "notes_on_the_results": {"notes": ["By their coarse meshes of k-points, the list's energies can be several meV off.", "Spins are opposed in all of the Fe–Fe pairs at 2.52 Å and in none at 3.62 Å. The spins form alternating (010) layers, 1.8 Å apart.", "This is the lowest state found from 29 collinear starts. The list's distances and energies, per Fe, are from rougher runs with fewer k-points, on one structure close to the final one. With the two compared states relaxed and with the full k-points, this state lies 166 meV per Fe below parallel spins. The list leaves out further states, from −12.7 up. In the list, the state at 0 is a metal.", "Without a U, the gap in r²SCAN of a compound with moments on an open d shell can be several times too narrow."]}}